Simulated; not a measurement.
{"formula": "C26H36Cd2N2Se6", "space_group": "P-1", "property": "refractive index and optical absorption", "method": {"name": "r²SCAN+rVV10 by independent particles, moved to HSE06's gap, without excitons, local fields, phonons or spin–orbit coupling", "program": "dft", "known_error": "In our tests on 54 crystals with direct gaps over 1.2 eV, it missed the refractive index measured below the gap by 3% on average, while Abbe numbers were about a quarter too high, and absorption near the edge was often only half the measured."}, "notes": ["Local fields, which are strong in a molecule or a molecular ion, would lower the index most along its bonds, and can halve the birefringence.", "The onsets share the error of HSE06's gap. In our tests on 150 semiconductors to which it gave 1 to 4 eV, HSE06 missed the measured gap by 0.3 eV on average, and was up to about 1 eV too narrow in ionic ones.", "Coordinates of k are in the reciprocal axes of the conventional cell.", "The remaining notes are on the crystal's structure and ground state.", "The gap in r²SCAN+rVV10 is typically 20 to 30% too narrow, by our tests."], "caution": "The crystal's structure or ground state is in some doubt; see the notes after the results.", "values": {"refractive_index_at_long_wavelengths": 1.89, "electronic_permittivity": 3.58, "refractive_index_at_589_nm": 1.97, "refractive_index_at_589_nm_by_polarisation": {"at 51° from b": 1.81, "at 25° from a": 2.01, "at 15° from c": 2.08}, "birefringence_at_long_wavelengths": 0.22, "birefringence_at_589_nm": 0.265, "abbe_number": 14, "onset_of_direct_absorption_at_1_per_μm_eV": 3.49, "onset_above_band_gap_eV": 0.09, "onset_of_direct_absorption_at_10_per_μm_eV": 3.78, "direct_absorption_at_589_nm_per_μm": 0, "efficiency_of_an_ideal_solar_cell_0.5_μm_thick_by_direct_absorption_percent": 1.3}, "structure": {"cell": {"a": 8.774, "b": 9.67, "c": 11.556, "alpha": 100.28, "beta": 111.66, "gamma": 107.64}, "sites": [["N", "2i", 0.1889, 0.0177, 0.3044], ["H", "2i", 0.0153, 0.7923, 0.2684], ["H", "2i", -0.101, 0.8906, 0.5647], ["H", "2i", 0.0118, 0.917, 0.1015], ["H", "2i", 0.0704, 0.9956, 0.7301], ["H", "2i", 0.083, 0.3669, 0.1616], ["H", "2i", 0.1877, 0.1017, 0.1478], ["H", "2i", 0.0931, 0.193, 0.3096], ["H", "2i", 0.1319, 0.5185, 0.8446], ["H", "2i", 0.2429, 0.8204, 0.3104], ["H", "2i", 0.237, 0.9353, 0.1453], ["H", "2i", 0.1834, -0.1085, 0.4352], ["H", "2i", 0.2065, 0.513, 0.3902], ["H", "2i", 0.3411, 0.822, 0.7702], ["H", "2i", 0.3852, 0.7196, 0.9522], ["H", "2i", 0.4014, 0.2336, 0.3704], ["H", "2i", 0.4646, 0.0738, 0.3692], ["H", "2i", 0.4047, 0.1442, 0.4933], ["H", "2i", 0.4065, 0.5498, 0.2881], ["Cd", "2i", 0.3898, 0.3829, 0.8298], ["C", "2i", 0.1532, -0.0092, 0.1637], ["C", "2i", 0.0471, 0.4254, 0.0905], ["C", "2i", 0.0749, 0.5096, 0.9132], ["C", "2i", 0.0685, 0.0857, 0.3313], ["C", "2i", 0.1241, 0.4351, 0.0044], ["C", "2i", 0.1553, 0.8688, 0.332], ["C", "2i", 0.3799, 0.1258, 0.3912], ["C", "2i", 0.3349, 0.506, 0.4387], ["C", "2i", 0.3816, 0.4777, 0.559], ["C", "2i", 0.4111, 0.9016, 0.8704], ["C", "2i", 0.437, 0.843, 0.9742], ["C", "2i", 0.4502, 0.5275, 0.381], ["C", "2i", 0.474, 0.0602, 0.895], ["Se", "2i", 0.2132, 0.451, 0.63], ["Se", "2i", 0.2969, 0.3474, 0.021], ["Se", "2i", 0.4435, 0.1394, 0.7509]], "relaxed_in": "r²SCAN+rVV10", "starting_structure": "a measured one from the Crystallography Open Database"}, "ground_state": {"method": "r²SCAN+rVV10", "program": "dft", "energy_above_hull_meV_per_atom": 161, "magnetic_order": "none"}, "notes_on_the_results": {"notes": ["Every transition is moved up by 0.65 eV, which makes the least direct gap 3.45 eV, as in HSE06. The band gap in HSE06 is 3.40 eV, and without phonons nothing is absorbed between the two.", "The transition across r²SCAN+rVV10's least direct gap, at the zone-boundary point k = (−0.5, 0.5, 0.5), is weak: its Kane energy 2|p|²/m is 0.03 eV, as a mean over polarisations. The first transition at that point whose mean Kane energy is 1 eV or more lies 0.59 eV higher.", "Some polarisation reaches 1 per μm at 3.48 eV, and at 3.65 eV all of them do, a spread of 0.18 eV. The first polarisation lies at 13° from c and the last at 28° from b, 72° apart.", "Up to 10 eV, the mean ε₂, smoothed by 0.1 eV, has peaks of 3.3 at 4.1 eV, 4.6 at 5.9 eV and 2.9 at 8.9 eV.", "The remaining notes are on the crystal's structure and ground state.", "The crystal's relaxation moved far from the starting structure.", "Its volume ends 8% smaller than in the measured structure from which it began."]}, "run_times": {"this_property": ["HSE06 single point with band energies (72 atoms, 12 k-points, bands at 9 k-points): 58 s on 32 vCPUs (AMD EPYC).", "r²SCAN+rVV10 single point with independent-particle optics (72 atoms, 24 k-points, 331 bands, k·p interpolation between the k-points): 88 s on 16 vCPUs (AMD EPYC).", "r²SCAN+rVV10 single point with independent-particle optics (72 atoms, 24 k-points, 1 k-point for the optics, 105 empty bands): 45 s on 16 vCPUs (AMD EPYC).", "Together these used 66 vCPU-minutes."]}}